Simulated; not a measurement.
{"formula": "Ce2(CN2)N2", "space_group": "P-3m1", "property": "orbital make-up of the electronic states", "method": {"name": "r²SCAN, with Löwdin's projections of the states", "program": "our DFT code", "known_error": "In our tests on 61 crystals, our DFT code and VASP agreed within 0.05 eV on a centre and 1 point on a share nine times in ten, but another choice of orbitals often changes a share by 10 to 60% of itself, and typically moves a centre by 0.1 eV, or by 0.3 for an early metal's d and 0.7 for a metal's p."}, "notes": ["Our DFT code projects the states on free atoms' orbitals, made orthogonal by Löwdin's method, and our own script averages over energy, so counts and shares are approximate.", "A shell's centre is the mean energy of the middle 80% of its filled states, over all its element's atoms, and its marks are the means around their 10% and 90% points. Its count includes its share of the bonds, so a formally empty shell has one too.", "What a shell has below the lowest energy that is counted, as in the 2s bands of N, O and F, is left out, so its count can be short.", "Energies are from the valence-band top, and states are counted down to −12 eV. A shell may have gaps between its marks, so its centre is a mean and needn't be a level. Weight in a distant band can pull a mark far out, and the centre too.", "The shares of the highest filled and the lowest empty state are means over any states that are degenerate with them. Those within 0.3 eV can differ, since a flatter band nearby can outweigh that state.", "The rest of the states lies in shells that aren't named, such as most elements' outer s, or in no orbital, as between the atoms. Most metals' empty p shells aren't projected on, so their neighbours' counts and shares take in part of that weight.", "The d shell of Ce is wide enough to take in part of the neighbours' states, so its weight in the filled states can be too high.", "These states are calculated without spin–orbit coupling, which would split Ce 4f.", "The remaining notes are on the crystal's structure and ground state.", "The gap in r²SCAN is typically 20 to 30% too narrow, by our tests."], "values": {"filled_shells": {"Ce 5d": {"electrons_per_atom": 1.8, "centre_eV": -3.29, "lower_mark_eV": -9.8, "upper_mark_eV": -1.3}, "Ce 4f": {"electrons_per_atom": 0.9, "centre_eV": -1.27, "lower_mark_eV": -2.9, "upper_mark_eV": -0.4}, "C 2p": {"electrons_per_atom": 1.9, "centre_eV": -5.54, "lower_mark_eV": -5.9, "upper_mark_eV": -4.9}, "N 2p": {"electrons_per_atom": 3.8, "centre_eV": -2.73, "lower_mark_eV": -6.0, "upper_mark_eV": -0.8}}, "shares_within_0.3_eV_of_the_valence_band_top_percent": {"N 2p": 60, "Ce 4f": 32, "Ce 5d": 4, "the rest": 5}, "shares_within_0.3_eV_of_the_conduction_band_bottom_percent": {"Ce 4f": 97, "Ce 5d": 2}, "shares_of_the_highest_filled_state_percent": {"N 2p": 58, "Ce 4f": 34, "Ce 5d": 4, "the rest": 4}, "shares_of_the_lowest_empty_state_percent": {"Ce 4f": 96, "Ce 5d": 1, "the rest": 3}}, "structure": {"cell": {"a": 3.84, "c": 8.283}, "sites": [["Ce", "2d", "1/3", "2/3", 0.3258], ["C", "1a", 0, 0, 0], ["N", "2c", 0, 0, 0.1482], ["N", "2d", "1/3", "2/3", 0.6024]], "relaxed_in": "r²SCAN", "starting_structure": "a calculated one, made by putting other elements into a structure from the Materials Project or the Crystallography Open Database and relaxing it with the learned potential PET-OMat"}, "ground_state": {"method": "r²SCAN", "program": "our DFT code", "energy_above_hull_meV_per_atom": 0, "magnetic_order": "none"}, "run_times": {"this_property": ["Our DFT code, r²SCAN single point with density of states (7 atoms, 192 k-points, 2,023-point k-mesh for the density of states): 9 s on 16 vCPUs (Intel Xeon)."]}}